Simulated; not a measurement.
{"formula": "In6IrO12", "space_group": "R-3", "property": "lattice thermal conductivity", "of": {"temperature_K": 300}, "method": {"name": "the phonons' Boltzmann equation with three-phonon, four-phonon and isotope scattering but none by spins, and wave-like tunnelling between branches, on forces from r²SCAN", "program": "The DFT code, phono3py 4.13 and FourPhonon 1.3, with our own scripts for the force constants", "known_error": "In our test of r²SCAN near 300 K on 44 crystals that are bonded in three dimensions, it lay typically 13% above single crystals' measured values and 50% above polycrystals', and one in ten was off by a factor of 2. None of those was a metal or a magnet, or held hydrogen."}, "notes": ["The crystal is taken as perfectly ordered, and any mixing of its elements on one kind of site, as in a solid solution, would usually lower the conductivity, and greatly if their masses differ widely.", "The conductivity is a mean over directions, for the perfect lattice as it is at 0 K, whether or not that survives to this temperature.", "The force constants were fitted to the forces in 38 randomly displaced supercells, with Born charges found by perturbation theory with PBEsol+U, on the crystal as relaxed in that, with a U of 2.5 eV on Ir.", "The strongest bonds set the cubic forces' share, which says little of a loosely held atom.", "The carriers' medians are weighted by the heat that each mode carries, and that of the free path needn't be the product of the other two. These medians follow whichever modes still carry the heat, so more scattering can raise them.", "Branches are counted from the lowest at each wavevector.", "The phonons' mesh has 375 wavevectors, and a listed mode's share of the heat is that of all its equivalent wavevectors together. The modes nearest Γ also stand for the longer waves that the mesh misses, so their shares, and those of the lowest frequencies, depend on the mesh. The four-phonon rates are sampled at random, so the lifetime and share of a mode that is scattered mostly that way can be far off.", "Tunnelling between branches is in the conductivity, and is left out of the shares of the heat and of the medians.", "The grains' walls are taken to scatter every phonon. The values by axis within one grain have the bulk crystal's tunnelling.", "An element's sites are numbered in the order in which the structure lists them.", "The heat capacity and the diffusivity too are the vibrations' alone.", "Wavevectors q are in the reciprocal axes of the conventional cell. After ≡ comes the shortest equivalent one.", "The values leave out spin–orbit coupling.", "The remaining notes are on the crystal's structure and ground state.", "With spin–orbit coupling a gap in r²SCAN is usually too narrow, so it needn't be nearer the real one than the gap without.", "The magnetic orders were compared without spin–orbit coupling, which is strong on Ir, and can change which is lowest.", "r²SCAN can choose the wrong magnetic order, or give one to a crystal that really has none."], "caution": "The crystal's structure or ground state is in some doubt; see the notes after the results.", "structure": {"cell": {"a": 9.476, "c": 8.977}, "sites": [["In", "18f", 0.0367, 0.2514, 0.6458], ["Ir", "3a", 0, 0, 0], ["O", "18f", 0.0224, 0.2201, 0.3956], ["O", "18f", 0.0252, 0.1834, 0.8849]], "relaxed_in": "r²SCAN", "starting_structure": "a calculated one from the Alexandria database"}, "values": {"conductivity_W_per_m_K": 3.6, "conductivity_by_axis_W_per_m_K": {"a": 3.1, "b": 3.1, "c": 4.7}, "isotopically_pure_conductivity_W_per_m_K": 3.6, "conductivity_in_100_nm_grains_W_per_m_K": 2.6, "conductivity_by_axis_within_one_100_nm_grain_W_per_m_K": {"a": 2.2, "b": 2.2, "c": 3.2}, "frequency_below_which_heat_is_carried_in_100_nm_grains_cm-1": {"50%": 60, "90%": 213}, "percent_of_heat_by_the_lowest_three_branches_in_100_nm_grains": 69, "lattice_thermal_diffusivity_mm2_per_s": 1.4, "isochoric_heat_capacity_MJ_per_m3_K": 2.66, "heat_carriers": {"median_free_path_nm": 48, "median_speed_km_per_s": 2.9, "median_lifetime_ps": 13, "percent_of_heat_capacity_that_carries_half_the_heat": 0.38}, "frequency_below_which_heat_is_carried_cm-1": {"50%": 48, "90%": 155}, "percent_of_heat_by_frequency_cm-1": {"0 to 50": 52, "50 to 100": 31, "100 to 150": 7, "150 to 200": 3, "200 to 250": 1, "250 to 300": 1, "over 300": 5}, "percent_of_heat_by_branch": {"1": 21, "2": 34, "3": 24, "4": 2, "5": 1, "6": 1, "7 to 57": 17}, "modes_that_carry_the_most_heat": [{"branch": 2, "at": "q = (1/5, 0, 0)", "equivalent_wavevectors": 6, "frequency_cm-1": 26, "speed_km_per_s": 3.2, "lifetime_ps": 58, "percent_of_heat": 9.9}, {"branch": 3, "at": "q = (1/5, 0, 0)", "equivalent_wavevectors": 6, "frequency_cm-1": 45, "speed_km_per_s": 5.2, "lifetime_ps": 15, "percent_of_heat": 7.0}, {"branch": 3, "at": "q = (0, 1/5, 1/5)", "equivalent_wavevectors": 6, "frequency_cm-1": 65, "speed_km_per_s": 5.4, "lifetime_ps": 13, "percent_of_heat": 5.5}, {"branch": 3, "at": "q = (1/5, 0, 1/5)", "equivalent_wavevectors": 6, "frequency_cm-1": 60, "speed_km_per_s": 5.0, "lifetime_ps": 13, "percent_of_heat": 4.5}, {"branch": 2, "at": "q = (0, 0, 1/5)", "equivalent_wavevectors": 2, "frequency_cm-1": 24, "speed_km_per_s": 3.1, "lifetime_ps": 65, "percent_of_heat": 3.6}, {"branch": 1, "at": "q = (0, 0, 1/5)", "equivalent_wavevectors": 2, "frequency_cm-1": 24, "speed_km_per_s": 3.1, "lifetime_ps": 65, "percent_of_heat": 3.6}, {"branch": 3, "at": "q = (0, 0, 1/5)", "equivalent_wavevectors": 2, "frequency_cm-1": 44, "speed_km_per_s": 5.8, "lifetime_ps": 19, "percent_of_heat": 3.5}, {"branch": 2, "at": "q = (1/5, 0, 1/5)", "equivalent_wavevectors": 6, "frequency_cm-1": 35, "speed_km_per_s": 3.1, "lifetime_ps": 23, "percent_of_heat": 3.2}], "heat_capacity_weighted_anharmonic_linewidth_percent_of_frequency": 3.1, "cubic_forces_at_classical_thermal_displacements_percent_of_harmonic": 15, "four_phonon_percent_of_heat_carrying_phonons_scattering": 26, "tunnelling_percent_of_conductivity": 15}, "ground_state": {"method": "r²SCAN", "program": "dft", "energy_above_hull_meV_per_atom": 22, "magnetic_order": "antiferromagnetic"}, "notes_on_the_results": {"notes": ["The forces are those of the antiferromagnetic state that was calculated, at 0 K. Its spins then have less symmetry than the crystal, so the fit averages the force constants over their domains, and misses the harmonic forces by 0.3%. Heat that the spins carry is left out, and so is their scattering of phonons. That scattering would lower the lattice's part, above all where the spins are disordered. In our test at 300 K, MnF₂, MnO and MnTe, and NiO and Fe₂O₃ with a U, came out at 0.7 to 1.4 times their measured conductivities, but Cr₂O₃ at 3.4 times.", "The conductivity would be 33% higher without four-phonon scattering, and unchanged in the relaxation-time approximation.", "Our own correction for the longest sound waves, which phono3py's mesh samples poorly, gives 17% of the conductivity.", "Tunnelling isn't calculated again for the mean values without four-phonon scattering, with one isotope of each element and in grains, but is held at 0.54 W/(m K).", "By the fitted force constants, the lowest optical mode at Γ is 94 cm⁻¹, with 90% of its kinetic energy on In; and the lowest mode of the waves that double the cell, at q = (0, 1/2, 1) ≡ (1/2, 1/2, 0), is 48 cm⁻¹, with 77% of its kinetic energy on In and 23% on O (15% on O2).", "A separate calculation of its harmonic spectrum, by frozen waves, found no imaginary mode at its own wavevectors.", "The remaining notes are on the crystal's structure and ground state.", "The ground state's band edges weren't searched for again with spin–orbit coupling, so its gap with that may be too wide.", "Without a U, the gap in r²SCAN of a compound with moments on an open d shell can be several times too narrow."]}, "run_times": {"this_property": ["Drawing of randomly displaced supercells: 3 s on 4 vCPUs (AMD EPYC).", "r²SCAN single point, 42 runs (spin-polarised): from 27 s (114 atoms, 4 k-points) to 4.0 min (190 atoms, 9 k-points) on 16 vCPUs (AMD EPYC), summing to 68 min.", "PBEsol+U single point, 3 runs (38 atoms, spin-polarised): from 13 s (24 k-points) to 42 s (96 k-points) on 16 vCPUs (AMD EPYC), summing to 91 s.", "PBEsol+U relaxation (38 atoms, 48 k-points, spin-polarised, 4 steps): 32 s on 16 vCPUs (AMD EPYC).", "PBEsol+U single point with band energies, 2 runs (38 atoms, 80 k-points, spin-polarised): 62 s (bands at 60 k-points) and 83 s (bands at 176 k-points) on 16 vCPUs (AMD EPYC).", "PBEsol+U DFPT permittivity and Born charges with their ground state (38 atoms, 80 k-points, spin-polarised): 48 min on 32 vCPUs (Intel Xeon).", "phono3py and FourPhonon, phonon Boltzmann transport with three-phonon scattering and randomly sampled four-phonon processes, after a fit of force constants to given forces (19 atoms, 375 three-phonon q-points): 4.8 min on 16 vCPUs (AMD EPYC).", "Together these used 46 vCPU-hours."]}}